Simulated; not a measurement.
{"formula": "Ba3Zn2Bi4", "space_group": "C2/m", "property": "electric field gradients and quadrupole couplings", "method": {"name": "r²SCAN+rVV10", "program": "dft", "known_error": "In our tests on 74 crystals, 83 quadrupole couplings of various elements lay typically 10% from the measured ones, and within 25% four times in five, though small ones can be far off."}, "notes": ["The gradients are for atoms at rest. Vzz is the tensor's principal value of largest size. A coupling is the size of eQVzz/h, for the isotope's tabulated quadrupole moment Q (Stone, IAEA, INDC(NDS)-0833, 2021, and for Bi arXiv:2503.19488). A site's number counts its element's sites in the structure's order. The gradients are calculated with harder PAW data than usual, which can change the gradients at elements other than Bi by about a tenth.", "Spin–orbit coupling is left out, which can move the gradients at and beside Bi. In our tests it moved some heavy elements' by next to nothing, and Bi's in Bi₂Se₃ by over half."], "caution": "Some of these results are doubtful; see the notes after them.", "structure": {"cell": {"a": 13.386, "b": 4.84, "c": 10.174, "beta": 112.61}, "sites": [["Ba", "2a", 0, 0, 0], ["Ba", "4i", 0.3769, 0, 0.3135], ["Zn", "4i", 0.3046, 0, 0.6479], ["Bi", "4i", 0.1031, 0, 0.3991], ["Bi", "4i", 0.2903, 0, 0.9158]], "relaxed_in": "r²SCAN+rVV10", "starting_structure": "a calculated one from the Alexandria database"}, "values": {"sites": {"Ba1": {"Vzz_1e21_V_per_m2": 6.11, "asymmetry": 0.08, "isotope": "137Ba", "quadrupole_coupling_size_MHz": 34.9, "highest_NQR_line_MHz": 17.5}, "Ba2": {"Vzz_1e21_V_per_m2": -4.97, "asymmetry": 0.52, "isotope": "137Ba", "quadrupole_coupling_size_MHz": 28.4, "highest_NQR_line_MHz": 14.8}, "Zn": {"Vzz_1e21_V_per_m2": 1.08, "asymmetry": 0.55, "isotope": "67Zn", "quadrupole_coupling_size_MHz": 3.2, "highest_NQR_line_MHz": 0.911}, "Bi1": {"Vzz_1e21_V_per_m2": -17.9, "asymmetry": 0.29, "Vzz_axis": "towards a neighbouring Zn", "isotope": "209Bi", "quadrupole_coupling_size_MHz": 183, "highest_NQR_line_MHz": 30.2}, "Bi2": {"Vzz_1e21_V_per_m2": -68.4, "asymmetry": 0.61, "Vzz_axis": "at 73° to its shortest bond (to Zn)", "isotope": "209Bi", "quadrupole_coupling_size_MHz": 698, "highest_NQR_line_MHz": 113}}}, "ground_state": {"method": "r²SCAN+rVV10", "program": "dft", "energy_above_hull_meV_per_atom": 78, "magnetic_order": "none"}, "notes_on_the_results": {"notes": ["By Löwdin's projections, Bi1's p orbital along the axis of Vzz holds 1.40 electrons, and the two across it 1.32 each on average; Bi2's p orbital along the axis of Vzz holds 1.40 electrons, and the two across it 1.12 each on average. These counts move charge from anions to cations, so they compare only between sites with like neighbours, and to about 0.03 electron. In our tests such counts followed large changes of a gradient, but not always those of about 10%.", "At Ba1, Ba2 and Zn, a coarser mesh of k-points may change the gradient by up to a quarter, or by 0.04 × 10²¹ V/m² where it is small.", "The remaining notes are on the crystal's structure and ground state.", "Another structure of this formula, one built by analogy with a form of Ba₃Zn₂As₄, in space group C2/m too but with its atoms arranged differently, lies 58 meV per atom below the crystal."]}, "run_times": {"this_property": ["r²SCAN+rVV10 single point with electric field gradients, 2 runs (9 atoms, 800 eV cutoff): 52 s (735 k-points) and 80 s (1,458 k-points) on 16 vCPUs (AMD EPYC).", "r²SCAN+rVV10 single point (9 atoms, 288 k-points): 15 s on 16 vCPUs (AMD EPYC).", "Together these used 39 vCPU-minutes."]}}